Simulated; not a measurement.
{"formula": "Tl4SiS4", "space_group": "Cc", "property": "electronic permittivity and Born charges", "method": {"name": "HSE06 perturbation theory, with the ions held, on the structure from r²SCAN+rVV10", "program": "dft", "known_error": "In our tests of HSE06 on 19 crystals without moments, the electronic permittivity was typically 2% from the measured one, and at worst 35% too low."}, "notes": ["The indices and the reflectance, at normal incidence, hold well below the gap and above the vibrations, and the polarisability is by Clausius and Mossotti's relation. A single permittivity is a mean over directions, and the single index and the reflectance follow from the mean electronic permittivity. The principal indices are listed lowest first, and the birefringence is their spread.", "Tensors have x along a and y in the plane of a and b, and a Born tensor is that of the atom at its site's listed position, with a row for each direction of the field. An element's sites are numbered in the structure's order.", "The structure's stability wasn't tested in HSE06.", "The values leave out spin–orbit coupling.", "The remaining notes are on the crystal's structure and ground state.", "The gap in r²SCAN+rVV10 is typically 20 to 30% too narrow, by our tests.", "With spin–orbit coupling a gap in r²SCAN+rVV10 is usually too narrow, so it needn't be nearer the real one than the gap without."], "structure": {"cell": {"a": 12.526, "b": 11.184, "c": 7.513, "beta": 112.79}, "sites": [["Tl", "4a", 0, -0.0022, 0], ["Tl", "4a", 0.0902, 0.2909, 0.4738], ["Tl", "4a", 0.1625, 0.374, 0.9953], ["Tl", "4a", 0.2967, 0.1133, 0.9042], ["Si", "4a", 0.3731, 0.2102, 0.4487], ["S", "4a", 0.2066, 0.1475, 0.2644], ["S", "4a", 0.3523, 0.3484, 0.6271], ["S", "4a", 0.456, 0.2779, 0.2709], ["S", "4a", 0.4693, 0.0641, 0.6211]], "relaxed_in": "r²SCAN+rVV10", "starting_structure": "a calculated one from the Materials Project"}, "values": {"electronic_permittivity": 7.0, "refractive_index": 2.65, "principal_refractive_indices": [2.578, 2.655, 2.705], "birefringence": 0.127, "reflectance_below_the_gap": 0.204, "electronic_polarisability_Å3_per_formula_unit": 38.6, "electronic_permittivity_tensor": [[6.96, 0, 0.17], [0, 7.32, 0], [0.17, 0, 6.73]], "born_charges_e": [{"site": "Tl1", "mean": 2.04, "tensor": [[1.55, -0.17, -0.16], [-0.1, 2.68, 0.21], [-0.06, 0.14, 1.89]]}, {"site": "Tl2", "mean": 2.05, "tensor": [[2.49, -0.28, 0.05], [-0.18, 1.58, -0.18], [0.04, -0.09, 2.09]]}, {"site": "Tl3", "mean": 1.92, "tensor": [[2.45, 0.03, 0.32], [-0.04, 1.78, -0.13], [0.26, -0.28, 1.55]]}, {"site": "Tl4", "mean": 2.13, "tensor": [[1.79, -0.17, -0.03], [-0.13, 2.56, 0.1], [-0.05, 0.12, 2.05]]}, {"site": "Si", "mean": 2.64, "tensor": [[2.81, 0.14, 0.25], [-0.08, 2.51, 0.03], [0.07, -0.08, 2.61]]}, {"site": "S1", "mean": -2.78, "tensor": [[-2.97, 0.12, -0.31], [-0.17, -2.66, -0.25], [-0.37, -0.02, -2.71]]}, {"site": "S2", "mean": -2.69, "tensor": [[-2.83, -0.28, 0.05], [-0.44, -2.93, -0.65], [0.32, -0.56, -2.31]]}, {"site": "S3", "mean": -2.61, "tensor": [[-2.73, -0.12, 0.25], [-0.34, -2.53, -0.16], [0.17, -0.07, -2.57]]}, {"site": "S4", "mean": -2.71, "tensor": [[-2.55, -0.21, -0.42], [-0.49, -2.98, -0.2], [-0.38, -0.2, -2.6]]}]}, "ground_state": {"method": "r²SCAN+rVV10", "program": "dft", "energy_above_hull_meV_per_atom": 0, "magnetic_order": "none"}, "run_times": {"this_property": ["HSE06 single point (18 atoms, 12 k-points): 36 s on 16 vCPUs (Intel Xeon).", "HSE06 DFPT permittivity and Born charges with their ground state (18 atoms, 12 k-points, further k-points of its own for the field's response): 3.6 min on 32 vCPUs (Intel Xeon).", "Together these used 2.1 vCPU-hours."]}}